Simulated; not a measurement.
{"formula": "Cs3Al2Bi3", "space_group": "P2_1/m", "property": "relaxed structure and formation energy", "method": {"name": "r²SCAN+rVV10", "program": "dft"}, "notes": ["A learned potential took the relaxation's first steps, and DFT finished it. No distortion of lower symmetry was looked for, except any that an order of spins or orbitals brings, so the crystal may be unstable against one.", "The values with spin–orbit coupling rest on a further run, with no atom moved. All the others leave it out. In our tests on four compounds of Pb, formation energies lay 0.12 eV per atom below measured enthalpies on average without the coupling, and 0.03 below with it.", "The hull is built from a list of measured and predicted phases of these elements, in the same method. Most of those were relaxed by a learned potential and then loosely by DFT, which in a few left the potential's cell as it was.", "Without spin–orbit coupling, which lowers free atoms of Tl, Pb, Bi and Po, the cohesive energy is too high.", "A label such as Cs1 counts that element's sites, in the structure's order.", "The formation energy is relative to bcc Cs, fcc Al and rhombohedral Bi.", "Our list of phases has no other structure of this formula, so none was compared.", "Its two gaps alone don't show whether spin–orbit coupling has inverted the bands.", "Without spin–orbit coupling, the gap in r²SCAN+rVV10 of a compound of Pb, Bi or Po can be far wider than the real one, as it is in PbTe and Bi₂Te₃.", "With spin–orbit coupling a gap in r²SCAN+rVV10 is usually too narrow, unless the bands are inverted, so it needn't be nearer the real one than the gap without."], "values": {"formation_energy_eV_per_atom": -0.442, "energy_above_hull_meV_per_atom": 0, "cohesive_energy_eV_per_atom": 2.63, "band_gap_eV": 0.83, "gap_is_direct": true, "least_direct_gap_eV": 0.83, "density_g_per_cm3": 5.71, "volume_Å3_per_atom": 39.27, "magnetic_order": "none", "formation_energy_with_spin_orbit_eV_per_atom": -0.422, "band_gap_with_spin_orbit_eV": 0.45, "least_direct_gap_with_spin_orbit_eV": 0.47, "dimensions_of_bonding": 3, "is_polar": false, "nearest_neighbours_Å": {"Al–Bi": 2.75, "Cs–Bi": 3.71}, "neighbours": {"Cs1": "5 Bi at 3.71 to 3.84 Å, 2 Al at 4.14 Å and 7 Cs at 4.21 to 4.63 Å", "Cs2": "6 Bi at 3.90 to 4.45 Å, 6 Cs at 4.11 to 4.54 Å and 2 Al at 4.40 Å [1 more Bi at 5.13 Å]", "Cs3": "7 Bi (5 at 3.84 to 3.92 and 2 at 4.41 Å), 5 Cs (2 at 4.17, 1 at 4.33 and 2 at 4.45 Å) and 4 Al (2 at 4.44 and 2 at 4.47 Å)", "Al": "4 Bi at 2.75 to 2.87 Å, 3 Al (1 at 3.23, 1 at 3.26 and 1 at 3.57 Å) and 1 Cs at 4.14 Å", "Bi1": "4 Al (2 at 2.86 and 2 at 2.87 Å) and 4 Cs (1 at 3.71, 1 at 3.88 and 2 at 3.92 Å)", "Bi2": "2 Al at 2.75 Å (72° apart) and 7 Cs at 3.78 to 4.41 Å", "Bi3": "2 Al at 2.78 Å (72° apart) and 7 Cs (5 at 3.80 to 3.91 and 2 at 4.45 Å) [1 more Cs at 5.13 Å]"}, "lowest_mixture_of_other_formulas": [{"formula": "CsBi", "space_group": "P2_1/c", "share_of_atoms": 0.75, "formation_energy_eV_per_atom": -0.541, "structure_is_from": "the Materials Project"}, {"formula": "Al", "share_of_atoms": 0.25}], "energy_above_that_mixture_meV_per_atom": -37}, "structure": {"cell": {"a": 8.665, "b": 6.495, "c": 11.852, "beta": 109.6}, "sites": [["Cs", "2e", 0.0384, 0.25, 0.146], ["Cs", "2e", 0.3496, 0.25, 0.9393], ["Cs", "2e", 0.9579, 0.25, 0.5964], ["Al", "4f", 0.4863, 0.0013, 0.3461], ["Bi", "2e", 0.3106, 0.25, 0.4631], ["Bi", "2e", 0.6845, 0.25, 0.2655], ["Bi", "2e", 0.7245, 0.25, 0.8275]], "relaxed_in": "r²SCAN+rVV10", "before_relaxation": {"source": "a guess, made by putting other elements into another crystal's structure, and relaxing or resizing it with learned potentials", "space_group": "P2_1/m", "cell": {"a": 8.759, "b": 6.642, "c": 12.005, "beta": 109.54}, "sites": [["Cs", "2e", 0.0364, 0.25, 0.1505], ["Cs", "2e", 0.3539, 0.25, 0.9296], ["Cs", "2e", 0.9464, 0.25, 0.5862], ["Al", "4f", 0.4798, 0.0001, 0.3442], ["Bi", "2e", 0.3157, 0.25, 0.4671], ["Bi", "2e", 0.6714, 0.25, 0.2614], ["Bi", "2e", 0.7337, 0.25, 0.8244]]}}, "notes_on_the_results": {"notes": ["No moments survive from a start with parallel spins.", "The band gap is direct, at the zone-boundary point k = (0.5, 0, 0). The valence bands are as high at a point near k = (0.27, 0, 0), to within 0.01 eV. Here k is in the reciprocal axes of the conventional cell."], "on_the_method": {"known_error": "On compounds with a large volume per atom in our tests, it missed measured formation enthalpies by 0.06 eV per atom and volumes by 1.7% on average. Its competing phases and elements may have used any of our builds. Put on one zero, their energies agreed within 0.13 meV per atom in nine of ten, but about one magnetic run in fifty ended in another state."}}, "run_times": {"relaxation_and_ground_state": ["The learned potential PET-MAD, first guess at the structure, which DFT may not use (16 atoms): 10 s on 4 vCPUs (Intel Xeon).", "r²SCAN+rVV10 single point (16 atoms, 18 k-points, spin-polarised): 6 s on 16 vCPUs (AMD EPYC).", "r²SCAN+rVV10 single point (16 atoms, 24 k-points): 23 s on 4 vCPUs (Intel Xeon).", "r²SCAN+rVV10 relaxation, 2 runs (16 atoms): 18 s (36 k-points, 7 steps) and 24 s (72 k-points, 2 steps) on 16 vCPUs (Intel Xeon).", "r²SCAN+rVV10 single point with band energies, 3 runs (16 atoms, 36 k-points): from 5 s (bands at 11 k-points) to 15 s (bands at 97 k-points) on 16 vCPUs (AMD EPYC), summing to 28 s.", "r²SCAN+rVV10+SOC single point with band energies, 2 runs (16 atoms, 24 k-points): 40 s (with a search for the band edges over many further k-points) and 44 s (bands at 14 k-points) on 16 vCPUs (Intel Xeon).", "Together these used 45 vCPU-minutes."]}}